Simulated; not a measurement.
{"formula": "TiCrRuAl", "space_group": "F-43m", "property": "band gap and magnetic moments under pressure", "method": {"name": "r²SCAN, from cells of slightly less and more volume with the shape and atoms relaxed, at 0 K", "program": "dft", "known_error": "In our tests of r²SCAN on nine mostly stiff crystals without moments, the gap's dE/d ln V was on average 1.0 eV from the measured one and its dE/dP 7 meV per GPa, though a soft crystal's error per GPa can be many times that, and those tests say nothing of a magnet's slopes."}, "notes": ["The remaining notes are on the crystal's structure and ground state.", "r²SCAN can choose the wrong magnetic order, or give one to a crystal that really has none."], "caution": "The crystal's structure or ground state is in some doubt; see the notes after the results.", "values": {"gap_slope_with_pressure_meV_per_GPa": -7.0, "gap_slope_with_log_volume_eV": 1.24, "least_direct_gap_slope_with_log_volume_eV": -1.8, "log_moment_slope_with_log_volume": 0.85, "hydrostatic_bulk_modulus_GPa": 177}, "structure": {"cell": {"a": 6.101}, "sites": [["Ti", "4a", 0, 0, 0], ["Cr", "4c", 0.25, 0.25, 0.25], ["Ru", "4d", 0.75, 0.75, 0.75], ["Al", "4b", 0.5, 0.5, 0.5]], "relaxed_in": "r²SCAN", "starting_structure": "a calculated one from the Open Quantum Materials Database"}, "ground_state": {"method": "r²SCAN", "program": "dft", "energy_above_hull_meV_per_atom": 0, "band_gap_eV": 0.17, "magnetic_order": "ferromagnetic"}, "notes_on_the_results": {"notes": ["With 1% less and more volume (steps of 0.01 in ln V), and the shape and atoms relaxed, in the same magnetic order, the pressure changes by +1.81 and −1.74 GPa, which is a bulk modulus of 177 GPa.", "The r²SCAN gap changes by −13 meV when squeezed and by +12 meV when stretched, so dE/d ln V is 1.24 eV and dE/dP is −7.0 meV per GPa.", "The least direct gap changes by +18 meV when squeezed and by −18 meV when stretched, so its dE/d ln V is −1.80 eV and its dE/dP is 10.2 meV per GPa.", "The integral of the spin density's size, which is 1.03 μB per atom, changes by −0.84% when squeezed and by +0.87% when stretched, so d ln m/d ln V is 0.85. The net moment doesn't change.", "The remaining notes are on the crystal's structure and ground state.", "Calculated moments can open a gap as narrow as this crystal's in one that is really a metal, as r²SCAN's do in TaSe₂, though a real gap may also be wider."]}, "run_times": {"this_property": ["r²SCAN relaxation in a fixed cell, 3 runs (4 atoms, 9×9×9 k-mesh, spin-polarised, 1 step): 12 to 13 s each on 4 vCPUs (AMD EPYC), summing to 37 s.", "r²SCAN single point with band energies, 3 runs (4 atoms, 9×9×9 k-mesh, bands at 86 k-points, spin-polarised): 15 to 16 s each on 4 vCPUs (AMD EPYC), summing to 46 s.", "Together these used 5.5 vCPU-minutes."]}}